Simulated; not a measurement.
{"formula": "La3Si2", "space_group": "P4/mbm", "property": "relaxed structure and ground state", "method": {"name": "AM05", "program": "VASP 6.6.1", "in_general": "The crystal is relaxed with density functional theory in VASP, a plane-wave PAW code, using AM05, a GGA functional, with spin. DFT starts from a learned potential's guess (PET-MAD or PET-OMat) where that lies near the starting structure, and from the starting structure too where the guess goes far. A few collinear magnetic orders are tried wherever a moment survives, and the relaxation keeps the starting symmetry unless such an order lowers it. All this is at 0 K, for perfectly ordered crystals, without zero-point energy, spin–orbit coupling, a Hubbard U or long-range dispersion forces. VASP gives the energies, forces and stresses, and our own optimiser moves the atoms and the cell, with the stress corrected for the finite cutoff."}, "values": {"volume_Å3_per_atom": 26.78, "density_g_per_cm3": 5.86, "formation_energy_eV_per_atom": -0.656, "band_gap_eV": 0.0, "magnetic_order": "none"}, "structure": {"cell": {"a": 7.833, "c": 4.365}, "sites": [["La", "2a", 0, 0, 0], ["La", "4h", 0.1763, 0.6763, 0.5], ["Si", "4g", 0.3905, 0.8905, 0]], "relaxed_in": "AM05", "starting_structure": "a calculated one from the Materials Project", "before_relaxation": {"space_group": "P4/mbm", "cell": {"a": 7.956, "c": 4.459}, "sites": [["La", "2a", 0, 0, 0], ["La", "4h", 0.1759, 0.6759, 0.5], ["Si", "4g", 0.391, 0.891, 0]]}}, "notes_on_the_results": {"notes": ["Relaxed La₃Si₂: space group P4/mbm, 10 atoms in the primitive cell, 26.78 Å³ per atom, 5.86 g/cm³", "Neighbours: La1 has 4 Si at 3.18 Å and 8 La at 3.62 Å. La2 has 6 Si (4 at 3.17 and 2 at 3.22 Å) and 5 La (4 at 3.62 and 1 at 3.90 Å). Si has 1 Si at 2.43 Å and 8 La (4 at 3.17, 2 at 3.18 and 2 at 3.22 Å).", "Formation energy: −0.656 eV per atom, from double hcp La (space group P6_3/mmc) and Si (space group Fd-3m).", "Magnetism: no moments. No lower state came from starting with parallel or opposed spins.", "Band gap (AM05): none, so it is a metal. The density of states at the Fermi level, averaged over about 0.1 eV, is 1.27 per eV per atom."]}, "run_times": {"this_calculation": ["VASP, AM05 single point, 8 runs (10 atoms): from 28 s (24 k-points, spin-polarised, light settings) to 4.4 min (80 k-points, spin-polarised, light settings) on 16 vCPUs, summing to 11 min.", "VASP, AM05 single point, 3 runs (20 atoms, 54 k-points, spin-polarised, light settings): 95 s to 3.7 min each on 32 vCPUs (Intel Xeon), summing to 6.9 min.", "The learned potential PET-OMat, finite-difference Hessian to precondition DFT's relaxation (10 atoms): 9 s on 4 vCPUs (AMD EPYC).", "VASP, AM05 relaxation (10 atoms, 72 k-points, 4 steps): 4.3 min on 16 vCPUs (Intel Xeon).", "VASP, AM05 single point with band energies (10 atoms, 160 k-points, bands at 54 k-points): 2.7 min on 16 vCPUs (Intel Xeon).", "Together these used 8.4 vCPU-hours."]}}